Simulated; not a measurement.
{"formula": "K7O2I3", "space_group": "Cmmm", "property": "band gap", "method": {"name": "HSE06, without phonons or spin–orbit coupling, but for the values that name the coupling", "program": "dft", "known_error": "In our tests on 150 semiconductors to which it gave 1 to 4 eV, HSE06 missed the measured gap by 0.3 eV on average, and was up to about 1 eV too narrow in ionic ones."}, "notes": ["The change that spin–orbit coupling makes to the gap is from HSE06 made self-consistent with it.", "Coordinates of k are in the reciprocal axes of the conventional cell."], "caution": "The crystal's structure or ground state is in some doubt; see the notes after the results.", "values": {"band_gap_eV": 2.35, "gap_type": "direct", "valence_top_at": "Γ", "conduction_bottom_at": "Γ", "least_direct_gap_eV": 2.35, "band_gap_with_spin_orbit_eV": 2.35, "least_direct_gap_with_spin_orbit_eV": 2.35}, "structure": {"cell": {"a": 5.296, "b": 27.196, "c": 5.172}, "sites": [["K", "2a", 0, 0, 0], ["K", "4i", 0, 0.1901, 0], ["K", "4i", 0, 0.4042, 0], ["K", "4j", 0, 0.0962, 0.5], ["O", "4i", 0, 0.0974, 0], ["I", "2c", 0.5, 0, 0.5], ["I", "4j", 0, 0.3121, 0.5]], "relaxed_in": "r²SCAN+rVV10", "starting_structure": "a calculated one from the Alexandria database"}, "ground_state": {"method": "r²SCAN+rVV10", "program": "dft", "energy_above_hull_meV_per_atom": 14, "band_gap_eV": 1.57, "band_gap_with_spin_orbit_eV": 1.57, "magnetic_order": "none"}, "notes_on_the_results": {"notes": ["The valence bands are as high at the zone-boundary point k = (0, 1, 0), to within 0.01 eV.", "The remaining notes are on the crystal's structure and ground state.", "The crystal's strongest bonds, judged by their lengths, formed layers before its relaxation, and now form a three-dimensional network."]}, "run_times": {"this_property": ["HSE06 single point with band energies, 2 runs (12 atoms): 17 s (36 k-points, bands at 3 k-points) and 24 s (20 k-points, bands at 1 k-point) on 16 vCPUs (Intel Xeon).", "HSE06+SOC single point with band energies (12 atoms, 20 k-points, bands at 1 k-point): 31 s on 32 vCPUs (AMD EPYC).", "Together these used 27 vCPU-minutes."]}}